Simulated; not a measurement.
{"formula": "V4InGeN2", "space_group": "P-6m2", "property": "plasma frequency and Fermi velocity", "method": {"name": "r²SCAN", "program": "The DFT code and BoltzTraP2 26.3.1", "known_error": "In our tests on 28 metals, its plasma frequencies missed the measured ones by 13% in the median and were mostly too high, most of all in the magnets Fe and FeSn, at 1.7 and 2.6 times the measured."}, "notes": ["BoltzTraP2 interpolated the bands from 208 irreducible k-points. The sums over the Fermi surface are at 300 K, without spin–orbit coupling. The plasma frequency is Drude's, unscreened. All electrons are taken to have one mean free path λ, which isn't calculated. Correlations that make electrons heavier are left out.", "These are the figures of the magnetic order that is given, and can change much with that order.", "The remaining notes are on the crystal's structure and ground state.", "r²SCAN can give a metal moments that are too large, or that the real one lacks, and can choose the wrong order."], "structure": {"cell": {"a": 3.036, "c": 12.754}, "sites": [["V", "2g", 0, 0, 0.3432], ["V", "2h", "1/3", "2/3", 0.1838], ["In", "1a", 0, 0, 0], ["Ge", "1d", "1/3", "2/3", 0.5], ["N", "2i", "2/3", "1/3", 0.2621]], "relaxed_in": "r²SCAN", "starting_structure": "a calculated one from the Open Quantum Materials Database"}, "values": {"plasma_frequency_eV": 2.74, "rms_fermi_velocity_1e5_m_per_s": 2.91, "resistivity_times_mean_free_path_1e-16_ohm_m2": 20.3, "lowest_plasma_frequency_eV": 1.65, "highest_plasma_frequency_eV": 3.15, "resistivity_times_mean_free_path_along_best_axis_1e-16_ohm_m2": 15.2, "resistivity_times_mean_free_path_along_worst_axis_1e-16_ohm_m2": 63.1, "spin_polarisation_of_current_percent": -5}, "ground_state": {"method": "r²SCAN", "program": "dft", "energy_above_hull_meV_per_atom": 82, "magnetic_order": "ferrimagnetic"}, "notes_on_the_results": {"notes": ["The plasma frequency is 3.15 eV in the ab plane and 1.65 along c, with a root mean square of 2.74.", "The resistivity times λ is 15.2 × 10⁻¹⁶ Ω m² in the ab plane and 63.1 along c, with a harmonic mean of 20.3.", "The mean plasma frequency is 1.89 eV for the majority spin and 1.99 eV for the minority spin, which add in squares. In these sums the two spins have 0.23 and 0.21 states per eV and atom, with root-mean-square velocities of 2.78 and 3.06 × 10⁵ m/s. With one relaxation time, the current's spin polarisation is 5%, in favour of the minority spin."]}, "run_times": {"this_property": ["r²SCAN single point with band energies, 3 runs (8 atoms, 1,024 k-points, spin-polarised): from 14 s (bands at 81 k-points) to 28 s (bands at 320 k-points) on 16 vCPUs (AMD EPYC), summing to 58 s.", "BoltzTraP2, band interpolation and Boltzmann transport, 2 runs (8 atoms, 12 bands): 5 s (81 irreducible k-points) and 6 s (208 irreducible k-points) on 4 vCPUs (AMD EPYC).", "Together these used 16 vCPU-minutes."]}}